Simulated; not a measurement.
{"formula": "Ga2O3", "space_group": "R-3c", "property": "phonon-limited carrier mobility", "of": {"carriers": "holes"}, "method": {"name": "Iterated Boltzmann equation with all phonons and electron–phonon matrix elements in PBEsol at the structure given, dipoles and quadrupoles included, on bands that our own script fitted to HSE06's, without spin–orbit coupling", "program": "ABINIT 10.8.3, and our DFT code for HSE06's bands", "known_error": "It leaves out defects, dopants, polarons and two-phonon scattering, and in our tests ten mobilities of crystals without oxygen came out 0.7 to 3.2 times those measured, and those of KTaO₃'s and anatase's electrons, which lie in bands of d states, five and eight times."}, "notes": ["The conductivity mass is the harmonic mean over three axes.", "Values without an axis are means over directions.", "The acoustic phonons' share is that of the resistivity's mean over directions, on the coarser mesh of wavevectors.", "The remaining notes are on the crystal's structure and ground state.", "The measured crystal that matches it was made under high pressure, and may be only metastable at normal pressure.", "A real form can lie above another if it is made at high pressure or temperature. DFT can also misrank two forms, as r²SCAN puts rutile above anatase, and hcp Co above bcc.", "The gap in r²SCAN is typically 20 to 30% too narrow, by our tests."], "caution": "Some of these results are doubtful; see the notes after them.", "values": {"drift_mobility_300K_cm2_per_V_s": 14, "drift_mobility_by_axis_300K_cm2_per_V_s": {"a": 14, "c": 13}, "weighted_mobility_300K_cm2_per_V_s": 230, "diffusion_coefficient_300K_cm2_per_s": 0.36, "momentum_relaxation_time_300K_fs": 14, "acoustic_branches_share_of_resistance_to_nearest_5_percent": 5, "conductivity_mass_300K_in_electron_masses": 1.8, "conductivity_mass_by_axis_300K_in_electron_masses": {"a": 1.8, "c": 1.9}, "density_of_states_mass_of_all_valleys_300K_in_electron_masses": 6.7, "effective_density_of_states_300K_1e19_per_cm3": 43, "modelled_seebeck_coefficient_at_1e18_per_cm3_300K_microvolt_per_K": 670, "modelled_highest_power_factor_300K_microwatt_per_cm_K2": 20, "electronic_permittivity": 3.9, "static_permittivity": 14.5, "highest_phonon_energy_meV": 88}, "structure": {"cell": {"a": 4.984, "c": 13.443}, "sites": [["Ga", "12c", 0, 0, 0.1446], ["O", "18e", 0.3036, 0, 0.25]], "relaxed_in": "r²SCAN", "starting_structure": "a measured one from the Crystallography Open Database"}, "measured": ["The measured static permittivity is 18.01, along c, at room temperature, by infrared ellipsometry, on a film (Stokey et al., arXiv:2108.12058, 2021).", "The measured static permittivity is 12.14, in the basal plane, at room temperature, by infrared ellipsometry, on a film (Stokey et al., arXiv:2108.12058, 2021).", "The measured electronic permittivity is 3.76, along c, at room temperature, by spectroscopic ellipsometry, on a film (Hilfiker et al., arXiv:2101.06595, 2021).", "The measured electronic permittivity is 3.86, in the basal plane, at room temperature, by spectroscopic ellipsometry, on a film (Hilfiker et al., arXiv:2101.06595, 2021).", "A static permittivity can change greatly with temperature where a phonon is soft."], "ground_state": {"method": "r²SCAN", "program": "our DFT code", "energy_above_hull_meV_per_atom": 18, "magnetic_order": "none"}, "notes_on_the_results": {"notes": ["The power factor isn't converged with the carriers' mesh of wavevectors.", "The holes lie in six valleys near k = (0.18, 0.18, 0) in the cell's reciprocal vectors. The band's next maximum is 0.16 eV further from the gap, in three valleys at the zone-boundary point k = (0, 0.5, 1) in the cell's reciprocal vectors. The valleys' places and number are PBEsol's.", "The permittivities are PBEsol's, with its gap widened by 1.82 eV, as much as HSE06 widens it between PBEsol's edges. 1/ε∞ − 1/ε₀, together with the polar phonons' energy, sets how strongly those of long wavelength scatter. At shorter wavelengths the scattering keeps more of PBEsol's own screening.", "The Seebeck coefficient and the power factor are from a model with these carriers alone, in which the conductivity is a power of the energy, fitted to the Boltzmann equation's solution. The power factor is the highest within the doping that the model covers, at about 3 × 10²⁰ per cm³. The model leaves out scattering by dopants, screening by their carriers, and phonon drag. In our tests on 19 samples of seven crystals, within the doping that it covers, it gave 0.3 to 1.4 times the measured Seebeck coefficients, and typically 0.8 times. It gave 1.2 to 6 times four measured power factors. Whether a crystal with so wide a gap can be doped that far isn't calculated. With a third as many wavevectors the power factor is 31% higher, so it isn't converged and is probably too high.", "With PBEsol's own bands (conductivity mass 2 mₑ) and electronic permittivity (4.5), the mobility would be about the same. With a third as many wavevectors for the carriers, the mobility is 6% higher. That is for the mean. The coarser mesh gives 15 in the basal plane and 13 along c.", "The Fröhlich coupling constant is roughly 3, by the highest phonon alone, so the holes are polarons that are heavier than their bands say, and these lowest-order rates of scattering are rough.", "The remaining notes are on the crystal's structure and ground state.", "The crystal lies 18 meV per atom above another structure of this formula, a measured one (COD 2004987) in space group C2/m."]}, "run_times": {"this_property": ["ABINIT, PBEsol search for band valleys with its ground state (10 atoms): 8.8 min on 32 vCPUs (Intel Xeon).", "ABINIT, PBEsol DFPT electron–phonon coupling with its ground state and iterative Boltzmann mobilities (10 atoms, 4×4×4 q-mesh, k-meshes up to 16×16×16 near the band edge): 4.4 h on 60 vCPUs (AMD EPYC)."]}}